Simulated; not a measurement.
{"formula": "Rb2AgHgF6", "space_group": "Fm-3m", "property": "relaxed structure and formation energy", "method": {"name": "r²SCAN", "program": "dft", "known_error": "On oxides and halides in our tests, it missed measured formation enthalpies by 0.07 eV per atom and volumes by 1% on average. Its competing phases and elements may have used any of our builds. Put on one zero, their energies agreed within 0.13 meV per atom in nine of ten, but about one magnetic run in fifty ended in another state."}, "notes": ["A learned potential took the relaxation's first steps, and DFT finished it. No distortion of lower symmetry was looked for, except any that an order of spins or orbitals brings, so the crystal may be unstable against one.", "The values with spin–orbit coupling rest on a further run, with no atom moved and the spins started along c. All the others leave it out.", "The hull is built from a list of measured and predicted phases of these elements, in the same method. Most of those were relaxed by a learned potential and then loosely by DFT, which in a few left the potential's cell as it was.", "In our tests the cohesive energies of 22 transition metals missed by 0.4 eV per atom on average, and a compound carries its elements' errors in proportion.", "The states at the Fermi level are averaged over about 0.1 eV.", "The formation energy is relative to bcc Rb, fcc Ag, solid Hg and F₂ molecules.", "Our list of phases has no other structure of this formula, so none was compared.", "Without a U, r²SCAN can turn an insulating oxide or halide with moments into a metal.", "r²SCAN can give a metal moments that are too large, or that the real one lacks, and can choose the wrong order."], "caution": "Some of these results are doubtful; see the notes after them.", "values": {"formation_energy_eV_per_atom": -2.097, "energy_above_hull_meV_per_atom": 24, "cohesive_energy_eV_per_atom": 3.11, "band_gap_eV": 0.0, "states_at_fermi_level_per_eV_per_atom": 0.22, "unenhanced_sommerfeld_coefficient_mJ_per_K2_per_mol_of_atoms": 0.53, "density_g_per_cm3": 5.6, "volume_Å3_per_atom": 17.59, "magnetic_order": "antiferromagnetic", "kind_of_order_is_decided_in_this_method": true, "net_moment_μB_per_formula_unit": 0.0, "formation_energy_with_spin_orbit_eV_per_atom": -2.094, "band_gap_with_spin_orbit_eV": 0.0, "states_at_fermi_level_with_spin_orbit_per_eV_per_atom": 0.23, "dimensions_of_bonding": 3, "is_polar": false, "nearest_neighbours_Å": {"Ag–F": 2.2, "Hg–F": 2.25, "Rb–F": 3.14}, "neighbours": {"Rb": "12 F at 3.14 Å [RbF₁₂ cuboctahedron]", "Ag": "6 F at 2.20 Å [AgF₆ octahedron]", "Hg": "6 F at 2.25 Å [HgF₆ octahedron]", "F": "1 Ag at 2.20 Å, 1 Hg at 2.25 Å (Ag–F–Hg 180°) and 4 Rb at 3.14 Å"}, "shortest_distances_of_other_pairs_Å": {"Rb–Ag": 3.85, "Rb–Hg": 3.85}, "lowest_mixture_of_other_formulas": [{"formula": "RbAgF3", "space_group": "I4/mcm", "share_of_atoms": 0.5, "formation_energy_eV_per_atom": -2.067, "structure_is_from": "the Materials Project"}, {"formula": "RbHgF3", "space_group": "Pnma", "share_of_atoms": 0.5, "formation_energy_eV_per_atom": -2.174, "structure_is_by_analogy": true}], "energy_above_that_mixture_meV_per_atom": 24}, "structure": {"cell": {"a": 8.895}, "sites": [["Rb", "8c", 0.25, 0.25, 0.25], ["Ag", "4a", 0, 0, 0], ["Hg", "4b", 0.5, 0.5, 0.5], ["F", "24e", 0.2475, 0, 0]], "relaxed_in": "r²SCAN", "before_relaxation": {"source": "a calculated one from the Open Quantum Materials Database", "space_group": "Fm-3m", "cell": {"a": 8.848}, "sites": [["Rb", "8c", 0.25, 0.25, 0.25], ["Ag", "4a", 0, 0, 0], ["Hg", "4b", 0.5, 0.5, 0.5], ["F", "24e", 0.2479, 0, 0]]}}, "notes_on_the_results": {"notes": ["Through its 6 F, Ag shares corners with 6 Hg. Through its 6 F, Hg shares corners with 6 Ag. That count leaves out Rb.", "The RbHgF₃ in the mixture lies 11 meV per atom below a measured form, which is in space group Pm-3m (COD 1527534).", "The Ag ions lie on a symmetry axis and, by a rough count from the net moment, may have their d level partly filled. Uniform strains that split it led to no clearly lower state, but no run started from a Jahn–Teller distortion that alternates from ion to ion. So r²SCAN could have missed a gap that needs such a distortion, or an order of the orbitals or charges.", "It has no gap, as the valence and conduction bands overlap, by at least 0.50 eV.", "With spin–orbit coupling it has no gap, as the valence and conduction bands overlap by at least 0.51 eV. Without it there is none, as they overlap by at least 0.50 eV. The two overlaps come from different k-points, so a change in them needn't all be the coupling's."]}, "run_times": {"relaxation_and_ground_state": ["The learned potential PET-MAD, first guess at the structure, which DFT may not use (10 atoms): 11 s on 4 vCPUs (AMD EPYC).", "r²SCAN single point, 13 runs: from 7 s (10 atoms, 5×5×5 k-mesh, spin-polarised, light settings) to 16 s (10 atoms, 8×8×8 k-mesh, spin-polarised) on 4 vCPUs (Intel Xeon), summing to 2.3 min.", "r²SCAN single point, 6 runs (20 atoms, spin-polarised): from 6 s (64 k-points, light settings) to 19 s (256 k-points) on 16 vCPUs (Intel Xeon), summing to 62 s.", "r²SCAN relaxation, 2 runs (spin-polarised, 4 steps): 9 s (20 atoms, 108 k-points) and 13 s (10 atoms, 6×6×6 k-mesh) on 16 vCPUs (Intel Xeon).", "r²SCAN single point with band energies, 3 runs (20 atoms, 256 k-points, spin-polarised): from 25 s (bands at 11 k-points) to 34 s (bands at 88 k-points) on 16 vCPUs (Intel Xeon), summing to 85 s.", "r²SCAN single point with density of states (20 atoms, 64 k-points, 512-point k-mesh for the density of states, spin-polarised): 15 s on 16 vCPUs (Intel Xeon).", "r²SCAN+SOC single point with density of states (20 atoms, 64 k-points, 512-point k-mesh for the density of states): 3.1 min on 16 vCPUs (Intel Xeon).", "r²SCAN+SOC single point with band energies (20 atoms, 64 k-points, bands at 11 k-points): 28 s on 16 vCPUs (AMD EPYC).", "Together these used 1.9 vCPU-hours."]}}